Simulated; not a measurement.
{"formula": "Co2Al", "space_group": "Cmcm", "property": "magnetic moments under pressure", "method": {"name": "r²SCAN, from cells of slightly less and more volume with the shape and atoms relaxed, at 0 K", "program": "dft", "known_error": "In our tests of r²SCAN on three strongly magnetic metals, the net moment's fall with pressure was within 12% of the measured one in two of them, but three times too small in YFe₂, and in 29 crystals whose d ln m/d ln V was 1 or more, another meta-GGA found no magnetic order in half, and typically differed by a factor of two in the rest."}, "notes": ["The remaining notes are on the crystal's structure and ground state.", "r²SCAN puts the magnetic metals Cr, Fe and Co too low in energy beside many of their compounds, so one that has been made can seem unstable, most of all where that element is among its competing phases.", "r²SCAN can give a metal moments that are too large, or that the real one lacks, and can choose the wrong order."], "structure": {"cell": {"a": 2.828, "b": 12.185, "c": 3.988}, "sites": [["Co", "4c", 0, 0.0869, 0.25], ["Co", "4c", 0, 0.7468, 0.25], ["Al", "4c", 0, 0.4186, 0.25]], "relaxed_in": "r²SCAN", "starting_structure": "a calculated one from the Alexandria database"}, "values": {"log_moment_slope_with_log_volume": 0.92, "hydrostatic_bulk_modulus_GPa": 173}, "ground_state": {"method": "r²SCAN", "program": "dft", "energy_above_hull_meV_per_atom": 60, "magnetic_order": "ferromagnetic"}, "notes_on_the_results": {"notes": ["With 2% less and more volume (steps of 0.02 in ln V), and the shape and atoms relaxed, in the same magnetic order, the pressure changes by +3.61 and −3.30 GPa, which is a bulk modulus of 173 GPa. Each 1% of volume changes a by 0.37%, b by 0.32% and c by 0.31%.", "The integral of the spin density's size, which is 1.17 μB per atom, changes by −1.91% when squeezed and by +1.76% when stretched, so d ln m/d ln V is 0.92. The net moment changes by −0.057 and +0.052 μB per formula unit."]}, "run_times": {"this_property": ["r²SCAN relaxation in a fixed cell, 8 runs (6 atoms, 1,280 k-points, spin-polarised): from 10 s (1 step) to 22 s (3 steps) on 16 vCPUs (Intel Xeon), summing to 2.1 min."]}}